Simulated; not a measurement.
{"material": "amorphous Sb₃₃Te₆₇", "family": "selector and phase-change alloys", "design": {"base": "Te", "second": "Sb", "second_percent": 33, "third": null, "third_percent": 0, "fourth": null, "fourth_percent": 0}, "nominal_atomic_percent": {"Sb": 33.0, "Te": 67.0}, "method": "One cell of this glass, which learned potentials quenched from the melt and DFT then relaxed. One cell's values scatter about the glass's. The melts were cooled under a load, which was chosen to bring six trial glasses near their measured densities. So fast a quench leaves more disorder than a real glass has, and the composition may really crystallise or unmix. VASP then calculated the cells in r²SCAN+rVV10 at one k-point, without spin. A cell counts as relaxed if no force is over 0.15 eV/Å. A learned potential proposes how the ions follow a strain or a field, and directions in which it slides are pinned. That can leave one cell's modulus a fifth too high. The moduli are Voigt's averages, an upper bound. Neighbours are counted within 0.4 Å of the sum of their covalent radii but not across four-membered rings, and their means are over the atoms. The mean bond length averages each kind of bond's median. The formation energy is from the elements' crystals and molecules, whose runs had their own cutoff and k-meshes, with no correction. The electrons' responses are plain r²SCAN's. The spectrum is of independent electrons on a finer mesh, with the empty bands raised by HSE06's shift. Tauc's line is fitted where α is 100,000 to 400,000 per cm. The index is at 1550 nm, from that spectrum alone. The index leaves out the defects' absorption, below the Tauc gap or under 0.25 eV in r²SCAN. A nearly gapless cell's index can be a fifth from the others'.", "check_against_measurements": {"summary": "Against measurements on chalcogenide films and glasses, this method's mean error, and its root-mean-square error in a change, were: density 3% low and 4% (32 cases, and 1 with no value); Young's modulus 14% low and 20% (32 cases); index 7% high and 11% (18 cases); dielectric constant κ 4% high and 24% (8 cases, and 2 with no value); Tauc gap 22% low and 29% (27 cases). Over amorphous materials of all sorts, they were 1% high and 2% for 50 bond lengths, and 1% high and 13% for 53 coordination numbers. Between like materials the Tauc gap did no better than predicting no change. There were too few cases to judge dielectric constant κ. No formation energy or thermal conductivity was compared.", "properties": {"density": {"bar": "met", "least_change_taken_as_resolved": "10%"}, "Young's modulus": {"bar": "missed, with an error in a change of 20%, against a bar of 13% and 44% for predicting no change", "least_change_taken_as_resolved": "22%"}, "refractive index": {"bar": "missed, with an error in a change of 11%, against a bar of 3.5% and 22% for predicting no change", "least_change_taken_as_resolved": "13%"}, "mean bond length": {"bar": "missed, with an error in a change of 2.7% among films, against a bar of 2% and 22% for predicting no change", "least_change_taken_as_resolved": "4%"}, "mean coordination number": {"bar": "missed, with an error in a change of 13% (15% among films), against a bar of 10% and 69% for predicting no change", "least_change_taken_as_resolved": "17%"}}, "failed": {"Tauc gap, between like materials": "an error in a change of 29%, against a bar of 9% and 24% for predicting no change"}}, "atoms_in_the_cell": {"Sb": 32, "Te": 65}, "density_g_per_cm3": 5.919, "youngs_modulus_gpa": 22.96, "mean_coordination": 2.557, "mean_bond_length_angstrom": 2.898, "formation_energy_ev_per_atom": 0.015, "bulk_modulus_gpa": 18.425, "shear_modulus_gpa": 8.883, "failures": [], "structure_from_the_learned_potential": {"cubic_cell_side_angstrom": 14.872, "positions_angstrom": {"Sb": [[4.319, 12.537, 13.86], [13.348, 0.984, 12.376], [5.826, 8.07, 0.237], [1.153, 3.68, 14.026], [14.302, 4.779, 6.471], [0.457, 3.277, 9.725], [10.76, 4.895, 9.733], [11.267, 11.08, 11.032], [11.835, 11.089, 6.494], [8.983, 0.655, 14.43], [6.852, 1.517, 7.15], [11.724, 4.183, 0.182], [6.911, 2.766, 11.099], [3.542, 11.98, 4.414], [3.113, 3.264, 3.171], [12.081, 0.445, 3.123], [14.718, 0.987, 6.504], [7.629, 6.451, 6.918], [9.104, 10.209, 3.298], [8.188, 6.053, 12.772], [8.78, 13.203, 8.164], [0.476, 8.645, 7.169], [2.948, 10.044, 10.778], [14.674, 7.267, 0.304], [5.6, 14.592, 2.132], [0.918, 11.1, 0.168], [3.819, 7.12, 2.152], [1.218, 12.415, 7.725], [2.454, 0.276, 11.962], [6.242, 3.297, 0.184], [11.148, 6.506, 3.507], [12.193, 11.565, 1.485]], "Te": [[3.625, 2.121, 0.605], [4.965, 14.344, 9.976], [12.312, 12.788, 13.104], [7.916, 5.26, 9.59], [2.656, 14.195, 6.031], [8.482, 7.415, 3.912], [8.652, 12.344, 11.338], [3.238, 6.351, 8.524], [10.34, 3.904, 2.616], [14.33, 2.197, 4.002], [1.139, 12.124, 11.48], [0.027, 11.052, 5.546], [13.671, 9.751, 13.485], [0.177, 8.205, 11.511], [5.432, 4.87, 2.781], [8.909, 10.691, 6.584], [10.45, 3.172, 6.397], [14.085, 13.441, 2.594], [14.529, 6.092, 9.006], [5.156, 7.589, 10.203], [0.401, 0.354, 10.018], [9.735, 9.614, 0.467], [2.83, 13.044, 1.909], [0.645, 6.866, 4.958], [4.847, 2.46, 8.964], [6.187, 0.831, 13.225], [9.956, 13.165, 2.025], [6.323, 12.801, 4.279], [9.11, 8.66, 9.903], [11.042, 5.878, 7.013], [11.991, 1.325, 0.158], [5.482, 5.065, 12.712], [11.171, 7.103, 11.419], [14.168, 10.396, 9.849], [10.145, 14.633, 11.725], [7.458, 8.817, 12.187], [14.255, 4.807, 1.752], [3.281, 9.868, 13.994], [6.913, 12.409, 0.068], [11.942, 9.773, 3.812], [2.179, 6.4, 13.786], [4.71, 1.354, 4.454], [12.425, 8.67, 7.934], [7.882, 1.498, 2.221], [0.715, 9.152, 2.227], [13.702, 3.924, 12.219], [4.887, 5.704, 6.373], [2.855, 3.133, 11.708], [7.962, 6.24, 0.745], [11.892, 14.175, 5.768], [7.838, 3.853, 5.515], [12.857, 2.258, 8.356], [5.253, 11.693, 11.191], [5.904, 13.394, 7.525], [9.418, 3.191, 13.04], [8.777, 1.272, 9.301], [6.583, 9.182, 8.279], [6.106, 10.227, 2.119], [4.952, 8.615, 4.278], [1.79, 3.106, 6.929], [9.146, 14.714, 5.642], [11.98, 12.893, 8.972], [0.587, 0.416, 14.159], [11.512, 7.507, 0.824], [3.188, 10.424, 7.842]]}}, "structure_relaxed_by_dft": {"cubic_cell_side_angstrom": 15.066, "positions_angstrom": {"Sb": [[4.579, 12.786, 13.881], [13.395, 0.91, 12.761], [5.839, 8.191, 0.443], [1.169, 3.703, 14.219], [14.318, 4.583, 6.558], [0.341, 3.102, 9.912], [10.821, 4.949, 9.547], [11.199, 11.286, 11.697], [12.053, 11.164, 6.42], [8.975, 0.664, 14.466], [6.603, 1.712, 6.57], [12.031, 4.179, 0.236], [7.079, 2.944, 11.26], [3.655, 12.057, 4.403], [3.175, 3.426, 3.29], [12.172, 0.406, 3.358], [14.861, 0.817, 6.739], [7.263, 6.811, 6.95], [9.395, 10.401, 3.305], [8.117, 6.225, 12.995], [8.782, 13.469, 8.108], [0.393, 8.524, 7.048], [2.939, 10.192, 11.016], [15.062, 7.467, 0.546], [5.844, 14.676, 2.063], [1.216, 11.414, 0.338], [3.858, 7.238, 2.405], [1.06, 12.404, 7.84], [2.442, 0.37, 12.088], [6.224, 3.439, 0.137], [11.544, 6.82, 3.348], [12.365, 11.975, 1.182]], "Te": [[3.645, 2.149, 0.787], [5.077, 14.717, 10.057], [12.773, 13.049, 13.506], [8.012, 5.378, 9.428], [2.63, 14.067, 6.16], [8.916, 7.598, 3.879], [8.727, 12.74, 11.621], [3.09, 6.412, 8.784], [10.707, 4.12, 2.729], [14.534, 2.129, 4.28], [1.009, 12.216, 11.704], [0.086, 11.028, 5.565], [14.62, 9.47, 13.564], [0.664, 8.051, 11.397], [5.496, 4.963, 2.843], [9.121, 10.965, 6.659], [10.329, 3.123, 6.439], [14.224, 13.8, 2.513], [14.626, 5.892, 9.153], [5.122, 7.643, 10.361], [0.303, 0.148, 10.286], [9.878, 9.875, 0.439], [2.854, 13.336, 2.004], [0.336, 6.714, 4.876], [4.994, 2.51, 8.914], [6.118, 1.062, 13.308], [10.162, 13.407, 2.129], [6.405, 13.003, 4.373], [9.41, 8.888, 10.242], [11.269, 5.853, 6.854], [11.909, 1.325, 0.203], [5.443, 5.261, 12.875], [11.382, 7.198, 11.25], [14.094, 10.435, 9.945], [10.309, 15.045, 11.507], [7.517, 8.998, 12.344], [14.581, 4.147, 1.527], [3.505, 10.174, 14.281], [7.076, 12.718, 0.157], [12.207, 10.0, 3.789], [2.406, 6.422, 14.547], [4.638, 1.299, 4.514], [12.637, 8.679, 7.946], [8.006, 1.58, 1.991], [1.015, 9.432, 2.369], [13.893, 3.952, 12.438], [4.699, 5.66, 6.594], [2.92, 3.173, 11.495], [8.05, 6.371, 0.768], [11.966, 14.33, 5.988], [7.918, 3.91, 5.224], [12.922, 2.194, 8.395], [5.382, 11.983, 11.246], [5.934, 13.644, 7.61], [9.304, 3.324, 13.324], [8.926, 1.391, 9.597], [6.308, 9.156, 8.363], [6.228, 10.27, 2.382], [5.288, 8.662, 4.576], [1.727, 2.932, 7.216], [9.208, 0.129, 5.792], [12.275, 12.639, 9.459], [0.64, 0.553, 14.386], [11.75, 7.829, 0.579], [3.07, 10.494, 8.124]]}}, "run_times": ["melt and quench on a learned NEP in LAMMPS, and an anneal on PET-MAD-S 1.6, 6 runs (97 to 103 atoms): 1,154 to 1,511 s each on 4 vCPUs (AMD EPYC).", "r²SCAN+rVV10 relaxation in VASP, 6 runs (97 to 103 atoms): 928 to 3,223 s each on 16 vCPUs (AMD EPYC, Intel Xeon).", "a step, with no result, 4 runs: 106 to 153 s each on 16 vCPUs (AMD EPYC).", "r²SCAN+rVV10 elastic constants in VASP, 6 runs (97 to 103 atoms): 1,190 to 2,395 s each on 16 vCPUs (AMD EPYC, Intel Xeon).", "HSE06 levels in VASP, 4 runs (97 to 103 atoms): 142 to 279 s each on 16 vCPUs (AMD EPYC, Intel Xeon).", "r²SCAN optical spectrum in VASP, 4 runs (97 to 103 atoms): 448 to 1,163 s each on 16 vCPUs (AMD EPYC, Intel Xeon)."]}